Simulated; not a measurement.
{"formula": "Hf3Fe", "space_group": "Immm", "property": "plasma frequency and Fermi velocity", "method": {"name": "r²SCAN", "program": "The DFT code and BoltzTraP2 26.3.1", "known_error": "In our tests on 28 metals, its plasma frequencies missed the measured ones by 13% in the median and were mostly too high, most of all in the magnets Fe and FeSn, at 1.7 and 2.6 times the measured."}, "notes": ["BoltzTraP2 interpolated the bands from 2184 irreducible k-points. The sums over the Fermi surface are at 300 K, without spin–orbit coupling. The plasma frequency is Drude's, unscreened. All electrons are taken to have one mean free path λ, which isn't calculated. Correlations that make electrons heavier are left out.", "These are the figures of the magnetic order that is given, and can change much with that order.", "The remaining notes are on the crystal's structure and ground state.", "r²SCAN puts the magnetic metals Cr, Fe and Co too low in energy beside many of their compounds, so one that has been made can seem unstable, most of all where that element is among its competing phases.", "r²SCAN can give a metal moments that are too large, or that the real one lacks, and can choose the wrong order."], "caution": "The crystal's structure or ground state is in some doubt; see the notes after the results.", "values": {"plasma_frequency_eV": 3.17, "rms_fermi_velocity_1e5_m_per_s": 3.31, "resistivity_times_mean_free_path_1e-16_ohm_m2": 17.9, "lowest_plasma_frequency_eV": 2.43, "highest_plasma_frequency_eV": 4.09, "resistivity_times_mean_free_path_along_best_axis_1e-16_ohm_m2": 11.2, "resistivity_times_mean_free_path_along_worst_axis_1e-16_ohm_m2": 33.1}, "structure": {"cell": {"a": 3.28, "b": 4.787, "c": 9.691}, "sites": [["Hf", "2a", 0, 0, 0], ["Hf", "4j", 0.5, 0, 0.2891], ["Fe", "2c", 0.5, 0.5, 0]], "relaxed_in": "r²SCAN", "starting_structure": "a calculated one from the Alexandria database"}, "ground_state": {"method": "r²SCAN", "program": "dft", "energy_above_hull_meV_per_atom": 96, "magnetic_order": "antiferromagnetic"}, "notes_on_the_results": {"notes": ["The plasma frequency is 4.09 eV along a, 2.75 along b and 2.43 along c, with a root mean square of 3.17. On their own k-mesh, these sums have 0.67 states per eV and atom at the Fermi level.", "The resistivity times λ is 11.2 × 10⁻¹⁶ Ω m² along a, 20.8 along b and 33.1 along c, with a harmonic mean of 17.9.", "The remaining notes are on the crystal's structure and ground state.", "Another structure of this formula, one built by analogy with a form of Zr₃Fe, in space group Cmcm, lies 17 meV per atom below the crystal."]}, "run_times": {"this_property": ["r²SCAN single point with band energies, 15 runs (16 atoms, 720 k-points, spin-polarised): from 48 s (bands at 60 k-points) to 7.2 min (bands at 320 k-points) on 16 vCPUs, summing to 54 min.", "BoltzTraP2, band interpolation and Boltzmann transport, 5 runs (16 atoms): from 9 s (32 bands, 144 irreducible k-points) to 46 s (34 bands, 2,184 irreducible k-points) on 4 vCPUs, summing to 93 s.", "Together these used 14 vCPU-hours."]}}